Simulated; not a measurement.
{"series": "Core levels of the products of the adsorption of InMe3 on fluorinated crystalline oxides", "what_changes": "the oxide", "about": "These values are gathered from the members' own records, and the series may have further members that aren't given here. A pair of members is compared in the methods that have both. The methods disagree on it if two put it in opposite orders, each by more than any stated margin, and it's otherwise too close to tell if one is within that margin. Signs are counted likewise. A percentage is null where the mean size is within the margin. Agreement between methods doesn't show that they're right.", "quantities": [{"quantity": "In 3d5/2 binding energy from the clean face's vacuum level, in eV", "methods_and_checks": ["Plane-wave PAW DFT in VASP 6.6.1, as the difference of total energies with and without a core hole, corrected on a surface for the hole's periodic images. Each functional takes the same structure, which r²SCAN+rVV10 in our DFT code relaxed, mostly from a learned potential's proposal. Each element's binding energies are tied to one measured line, so the functionals' agreement on their size shows little, and it's their changes between members that test them. The runs have a frozen core, and on our test molecules r²SCAN's 2p shifts of Al, Si, P and S were on average 6 to 7% larger than all-electron PySCF's, by up to 0.6 eV, and some metals' were off by as large a share or more. A small shift whose initial- and final-state parts nearly cancel can be off by a larger one. A member with unlike atoms of an element gives the sort that its note names. Unless the quantity names an element, that atom can be of another element from one member to the next, as the one that binds comes first. Outside metals each face has its own zero, its vacuum level, so a change of binding energy between faces includes that of their potentials, and spectra wouldn't show it as it stands. Members can differ in their site and coverage, and their own records have the known errors."], "members": [{"member": "fluorinated wurtzite ZnO(10-10), with 11.9 F per nm²", "note": "3d5/2 of In in C2H6In, bonded to 2 C, and to O and F of the surface; its sort is unchecked against measurements", "r²SCAN": 451.31, "HSE06": 451.42, "PBEsol": 451.12}, {"member": "fluorinated monoclinic HfO₂(-111), with 18.3 F per nm²", "note": "3d5/2 of In in C2H6In, bonded to 2 C, and to 2 F of the surface; its sort is unchecked against measurements", "r²SCAN": 452.13, "HSE06": 452.2, "PBEsol": 451.98}], "agreement": {"margin": 0.1, "all methods": {"on_each_member's_sign": {"agree": 2, "disagree": 0}, "on_each_pair's_order": {"agree": 1, "disagree": 0}}, "HSE06 against r²SCAN": {"on_each_member's_sign": {"agree": 2, "disagree": 0}, "on_each_pair's_order": {"agree": 1, "disagree": 0}, "mean_difference": 0.09, "mean_absolute_difference_as_percent_of_the_mean_size": 0.0, "mean_absolute_difference_in_changes_between_members_as_percent_of_their_mean_size": 4.9}, "PBEsol against r²SCAN": {"on_each_member's_sign": {"agree": 2, "disagree": 0}, "on_each_pair's_order": {"agree": 1, "disagree": 0}, "mean_difference": -0.17, "mean_absolute_difference_as_percent_of_the_mean_size": 0.0, "mean_absolute_difference_in_changes_between_members_as_percent_of_their_mean_size": 4.9}}}, {"quantity": "shift from free InMe3's In bonded to 3 C, in eV", "methods_and_checks": ["Plane-wave PAW DFT in VASP 6.6.1, as the difference of total energies with and without a core hole, corrected on a surface for the hole's periodic images. Each functional takes the same structure, which r²SCAN+rVV10 in our DFT code relaxed, mostly from a learned potential's proposal. Each element's binding energies are tied to one measured line, so the functionals' agreement on their size shows little, and it's their changes between members that test them. The runs have a frozen core, and on our test molecules r²SCAN's 2p shifts of Al, Si, P and S were on average 6 to 7% larger than all-electron PySCF's, by up to 0.6 eV, and some metals' were off by as large a share or more. A small shift whose initial- and final-state parts nearly cancel can be off by a larger one. A member with unlike atoms of an element gives the sort that its note names. Unless the quantity names an element, that atom can be of another element from one member to the next, as the one that binds comes first. Outside metals each face has its own zero, its vacuum level, so a change of binding energy between faces includes that of their potentials, and spectra wouldn't show it as it stands. Members can differ in their site and coverage, and their own records have the known errors."], "members": [{"member": "fluorinated wurtzite ZnO(10-10), with 11.9 F per nm²", "note": "3d5/2 of In in C2H6In, bonded to 2 C, and to O and F of the surface; counted from free InMe3's In bonded to 3 C; its sort is unchecked against measurements", "r²SCAN": 0.82, "HSE06": 0.93, "PBEsol": 0.62}, {"member": "fluorinated monoclinic HfO₂(-111), with 18.3 F per nm²", "note": "3d5/2 of In in C2H6In, bonded to 2 C, and to 2 F of the surface; counted from free InMe3's In bonded to 3 C; its sort is unchecked against measurements", "r²SCAN": 1.63, "HSE06": 1.71, "PBEsol": 1.48}], "agreement": {"margin": 0.1, "all methods": {"on_each_member's_sign": {"agree": 2, "disagree": 0}, "on_each_pair's_order": {"agree": 1, "disagree": 0}}, "HSE06 against r²SCAN": {"on_each_member's_sign": {"agree": 2, "disagree": 0}, "on_each_pair's_order": {"agree": 1, "disagree": 0}, "mean_difference": 0.095, "mean_absolute_difference_as_percent_of_the_mean_size": 7.8, "mean_absolute_difference_in_changes_between_members_as_percent_of_their_mean_size": 3.7}, "PBEsol against r²SCAN": {"on_each_member's_sign": {"agree": 2, "disagree": 0}, "on_each_pair's_order": {"agree": 1, "disagree": 0}, "mean_difference": -0.175, "mean_absolute_difference_as_percent_of_the_mean_size": 14.3, "mean_absolute_difference_in_changes_between_members_as_percent_of_their_mean_size": 6.2}}}, {"quantity": "C 1s binding energy from the clean face's vacuum level, in eV", "methods_and_checks": ["Plane-wave PAW DFT in VASP 6.6.1, as the difference of total energies with and without a core hole, corrected on a surface for the hole's periodic images. Each functional takes the same structure, which r²SCAN+rVV10 in our DFT code relaxed, mostly from a learned potential's proposal. Each element's binding energies are tied to one measured line, so the functionals' agreement on their size shows little, and it's their changes between members that test them. The runs have a frozen core, and on our test molecules r²SCAN's 2p shifts of Al, Si, P and S were on average 6 to 7% larger than all-electron PySCF's, by up to 0.6 eV, and some metals' were off by as large a share or more. A small shift whose initial- and final-state parts nearly cancel can be off by a larger one. A member with unlike atoms of an element gives the sort that its note names. Unless the quantity names an element, that atom can be of another element from one member to the next, as the one that binds comes first. Outside metals each face has its own zero, its vacuum level, so a change of binding energy between faces includes that of their potentials, and spectra wouldn't show it as it stands. Members can differ in their site and coverage, and their own records have the known errors."], "members": [{"member": "fluorinated wurtzite ZnO(10-10), with 11.9 F per nm²", "note": "1s of C in CH3, bonded to 3 H, and to Zn of the surface; its sort is unchecked against measurements", "r²SCAN": 289.89, "HSE06": 289.96, "PBEsol": 289.89}, {"member": "fluorinated monoclinic HfO₂(-111), with 18.3 F per nm²", "note": "1s of C in CH3, bonded to 3 H, and to Hf of the surface; its sort is unchecked against measurements", "r²SCAN": 290.11, "HSE06": 290.23, "PBEsol": 290.09}], "agreement": {"margin": 0.1, "all methods": {"on_each_member's_sign": {"agree": 2, "disagree": 0}, "on_each_pair's_order": {"agree": 1, "disagree": 0}}, "HSE06 against r²SCAN": {"on_each_member's_sign": {"agree": 2, "disagree": 0}, "on_each_pair's_order": {"agree": 1, "disagree": 0}, "mean_difference": 0.095, "mean_absolute_difference_as_percent_of_the_mean_size": 0.0, "mean_absolute_difference_in_changes_between_members_as_percent_of_their_mean_size": 22.7}, "PBEsol against r²SCAN": {"on_each_member's_sign": {"agree": 2, "disagree": 0}, "on_each_pair's_order": {"agree": 1, "disagree": 0}, "mean_difference": -0.01, "mean_absolute_difference_as_percent_of_the_mean_size": 0.0, "mean_absolute_difference_in_changes_between_members_as_percent_of_their_mean_size": 9.1}}}, {"quantity": "shift from free InMe3's C bonded to 3 H and In, in eV", "methods_and_checks": ["Plane-wave PAW DFT in VASP 6.6.1, as the difference of total energies with and without a core hole, corrected on a surface for the hole's periodic images. Each functional takes the same structure, which r²SCAN+rVV10 in our DFT code relaxed, mostly from a learned potential's proposal. Each element's binding energies are tied to one measured line, so the functionals' agreement on their size shows little, and it's their changes between members that test them. The runs have a frozen core, and on our test molecules r²SCAN's 2p shifts of Al, Si, P and S were on average 6 to 7% larger than all-electron PySCF's, by up to 0.6 eV, and some metals' were off by as large a share or more. A small shift whose initial- and final-state parts nearly cancel can be off by a larger one. A member with unlike atoms of an element gives the sort that its note names. Unless the quantity names an element, that atom can be of another element from one member to the next, as the one that binds comes first. Outside metals each face has its own zero, its vacuum level, so a change of binding energy between faces includes that of their potentials, and spectra wouldn't show it as it stands. Members can differ in their site and coverage, and their own records have the known errors."], "members": [{"member": "fluorinated wurtzite ZnO(10-10), with 11.9 F per nm²", "note": "1s of C in CH3, bonded to 3 H, and to Zn of the surface; counted from free InMe3's C bonded to 3 H and In; its sort is unchecked against measurements", "r²SCAN": 0.54, "HSE06": 0.58, "PBEsol": 0.41}, {"member": "fluorinated monoclinic HfO₂(-111), with 18.3 F per nm²", "note": "1s of C in CH3, bonded to 3 H, and to Hf of the surface; counted from free InMe3's C bonded to 3 H and In; its sort is unchecked against measurements", "r²SCAN": 0.76, "HSE06": 0.84, "PBEsol": 0.61}], "agreement": {"margin": 0.1, "all methods": {"on_each_member's_sign": {"agree": 2, "disagree": 0}, "on_each_pair's_order": {"agree": 1, "disagree": 0}}, "HSE06 against r²SCAN": {"on_each_member's_sign": {"agree": 2, "disagree": 0}, "on_each_pair's_order": {"agree": 1, "disagree": 0}, "mean_difference": 0.06, "mean_absolute_difference_as_percent_of_the_mean_size": 9.2, "mean_absolute_difference_in_changes_between_members_as_percent_of_their_mean_size": 18.2}, "PBEsol against r²SCAN": {"on_each_member's_sign": {"agree": 2, "disagree": 0}, "on_each_pair's_order": {"agree": 1, "disagree": 0}, "mean_difference": -0.14, "mean_absolute_difference_as_percent_of_the_mean_size": 21.5, "mean_absolute_difference_in_changes_between_members_as_percent_of_their_mean_size": 9.1}}}, {"quantity": "shift from the substrate's own line, of a surface atom that the species has changed, in eV", "methods_and_checks": ["Plane-wave PAW DFT in VASP 6.6.1, as the difference of total energies with and without a core hole, corrected on a surface for the hole's periodic images. Each functional takes the same structure, which r²SCAN+rVV10 in our DFT code relaxed, mostly from a learned potential's proposal. Each element's binding energies are tied to one measured line, so the functionals' agreement on their size shows little, and it's their changes between members that test them. The runs have a frozen core, and on our test molecules r²SCAN's 2p shifts of Al, Si, P and S were on average 6 to 7% larger than all-electron PySCF's, by up to 0.6 eV, and some metals' were off by as large a share or more. A small shift whose initial- and final-state parts nearly cancel can be off by a larger one. A member with unlike atoms of an element gives the sort that its note names. Unless the quantity names an element, that atom can be of another element from one member to the next, as the one that binds comes first. Outside metals each face has its own zero, its vacuum level, so a change of binding energy between faces includes that of their potentials, and spectra wouldn't show it as it stands. Members can differ in their site and coverage, and their own records have the known errors."], "members": [{"member": "fluorinated wurtzite ZnO(10-10), with 11.9 F per nm²", "note": "1s of surface O bonded to 3 Zn, and to In of the species; its sort is unchecked against measurements", "r²SCAN": -0.13, "HSE06": -0.14, "PBEsol": -0.11}, {"member": "fluorinated monoclinic HfO₂(-111), with 18.3 F per nm²", "note": "4f7/2 of surface Hf bonded to 4 F and O, and to C of the species; its sort is unchecked against measurements", "r²SCAN": 0.59, "HSE06": 0.57, "PBEsol": 0.65}], "agreement": {"margin": 0.1, "all methods": {"on_each_member's_sign": {"agree": 2, "disagree": 0}, "on_each_pair's_order": {"agree": 1, "disagree": 0}}, "HSE06 against r²SCAN": {"on_each_member's_sign": {"agree": 2, "disagree": 0}, "on_each_pair's_order": {"agree": 1, "disagree": 0}, "mean_difference": -0.015, "mean_absolute_difference_as_percent_of_the_mean_size": 4.2, "mean_absolute_difference_in_changes_between_members_as_percent_of_their_mean_size": 1.4}, "PBEsol against r²SCAN": {"on_each_member's_sign": {"agree": 2, "disagree": 0}, "on_each_pair's_order": {"agree": 1, "disagree": 0}, "mean_difference": 0.04, "mean_absolute_difference_as_percent_of_the_mean_size": 11.1, "mean_absolute_difference_in_changes_between_members_as_percent_of_their_mean_size": 5.6}}}]}